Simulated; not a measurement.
{"formula": "Ca3Bi4", "space_group": "Cmcm", "property": "Bader charges", "method": {"name": "r²SCAN+rVV10, with Bader's analysis of the density", "program": "our DFT code", "known_error": "In our tests on over 100 crystals, our DFT code's and VASP's mean charges of an element differed by 0.01 e in the median, and by about 0.3 e at most, in perchlorates, where our DFT code's match a calculation with all the electrons."}, "notes": ["Sites are numbered by element in the order of the structure's list, and are given only where an element's atoms differ by 0.05 e or more.", "A Bader charge is not an oxidation state: in a salt it's usually smaller, and in an alloy it also counts how the atoms share the space.", "Our own script averages the atoms' charges, and gives any maximum of the density on a bond between two like atoms of a non-metal or metalloid to those atoms.", "Electrons between the atoms, as in an electride, count as an atom's unless the density has a maximum there.", "The values leave out spin–orbit coupling."], "values": {"mean_charges_e": {"Ca": 1.38, "Bi": -1.04}, "charges_of_unlike_sites_e": {"Bi1": -0.74, "Bi2": -1.25, "Bi3": -1.08}, "mean_basin_volumes_Å3": {"Ca": 15.9, "Bi": 43.9}}, "structure": {"cell": {"a": 4.451, "b": 12.138, "c": 16.527}, "sites": [["Ca", "4c", 0, 0.0854, 0.25], ["Ca", "8f", 0, 0.3445, 0.0965], ["Bi", "4a", 0, 0, 0], ["Bi", "4c", 0, 0.8188, 0.25], ["Bi", "8f", 0, 0.3621, 0.6087]], "relaxed_in": "r²SCAN+rVV10", "starting_structure": "a calculated one from the Alexandria database"}, "ground_state": {"method": "r²SCAN+rVV10", "program": "our DFT code", "energy_above_hull_meV_per_atom": 48, "magnetic_order": "none"}, "run_times": {"this_property": ["Our DFT code, r²SCAN+rVV10 single point with Bader charges (14 atoms, 192 k-points): 20 s on 16 vCPUs (AMD EPYC)."]}}